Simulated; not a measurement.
{"material": "amorphous Hf₂Si₂O₅N₂", "defect": "holes trapped by the film itself, singly and as a closed-shell pair", "method": "These results are calculated by density functional theory, in the hybrid HSE06 unless a key names another functional. The film is modelled by 6 periodic cells, with no surface, which were chosen from 12 for a low energy, a wide gap and few dangling bonds. First the learned potential PET-MAD-S 1.6 quenched them from the melt at about 70 K/ps, with springs to keep hot anions from pairing. r²SCAN then aged each by keeping whichever of over 100 local disturbances lowered it, and r²SCAN+rVV10 relaxed it to zero stress. Plain r²SCAN then relaxed its atoms once more. Each site is one cell, with the deepest trap that was found in it at each charge. A pair can lie elsewhere than a single carrier, or switch several bonds, so U needn't be one trap's. Our plane-wave PAW DFT code relaxed each charge at fixed volume and spin, first in r²SCAN (500 eV) from distorted starts and from the neighbouring charges' structures, and then in HSE06 (450 eV) from the best of those, at Γ. Spin–orbit coupling and zero-point motion are left out. Charged cells have Kumagai and Oba's correction, and vertical levels that of Gake et al., both in our own code, with the film's dielectric constants from perturbation theory in r²SCAN, at Γ in one to three of its cells.", "known_error": "In our tests, mostly on vacancies, H and main-group guests in oxides and nitrides, a site's thermodynamic level in HSE06 moved by 0.05 eV in VASP at the same structures (root mean square), by 0.2 in a cell four times as large, and by 0.2 with 60% more starts, which moved a mean of six sites by 0.1. Most hardly moved, and a few by 1 eV or more. Those starts moved HSE06's vertical levels by 0.4 eV, and formation energies in both HSE06 and r²SCAN by 0.2, apart from two sites in Si₃N₄. Where we compared them, HSE06's gaps of such cells lay from about 1.5 eV under measured ones (SiO₂ and AlN) to about 1 over (Nb₂O₅), so whether a level near an edge is in a real film's gap isn't settled.", "check_against_measurements": "We found no measured level of an identified defect in an amorphous nitride. In HSE06, eleven vertical levels in amorphous oxides were 0.9 eV from measured absorption, photoemission and detrapping energies (root mean square), which misses our bar of 0.6, though an absorption also has the attraction that these leave out. The error in a change was 1.2 eV, against 2.1 for predicting none. HSE06's thermodynamic levels in two silicate glasses failed against redox potentials in melts: under 80% of pairs were in order, and changes were worse than predicting none. A melt compensates each charge and these cells don't, and the errors follow the defect's charge, by about 1 eV for each unit.", "definitions": "A level is the Fermi level at which two relaxed charges are equal in energy, whatever barrier lies between them. A vertical level keeps the atoms of its first charge, and has no attraction between electron and hole. Each method's edges are its own highest filled and lowest empty levels of the same cell with nothing added. They can be tail states, and they and the film's own traps can lie on the miscoordinated atoms that a fast quench leaves. U is the level at which a charge gains an electron less that at which it loses one. A carrier counts as spread if under about half of it lies in a sphere of 15 atoms' volume. So small a cell can't hold a shallow, hydrogen-like state. A state with no unpaired electron is spin-restricted. Each method has its own state of each charge, which is the lowest that it found, except that one with a spread carrier has to be 0.7 eV lower to count. Charges that weren't tried can be lower, as the film itself can trap further carriers. A bond is any contact within 0.45 Å of the covalent radii's sum that no third atom bridges at over 80°. An atom's spin or share is that in its Voronoi cell.", "charges_tried": ["+2", "+1", "0"], "site": "5 of 6", "the_host_cells_atoms_by_number_of_bonds_in_r2scan": {"Hf": {"4": 2, "5": 2, "6": 10, "7": 6}, "N": {"3": 11, "4": 8, "5": 1}, "O": {"2": 23, "3": 24, "4": 3}, "Si": {"4": 20}}, "structure_before_relaxing_made_from_the_r2scan_host": {"lattice_angstrom": [[10.618, -0.481, -0.106], [-0.513, 11.614, -0.284], [-0.089, -0.256, 11.61]], "positions_angstrom": {"Hf1": [6.09, 10.87, 4.7], "Hf2": [5.88, 0.7, 11.68], "Hf3": [9.76, 3.67, 6.21], "Hf4": [1.76, 4.45, 9.17], "Hf5": [2.47, 8.96, 8.69], "Hf6": [9.91, 1.91, 2.24], "Hf7": [1.46, 0.13, 4.27], "Hf8": [2.86, 9.08, 4.97], "Hf9": [1.27, 7.53, 0.09], "Hf10": [4.61, 1.4, 3.72], "Hf11": [6.99, 8.47, 8.68], "Hf12": [1.08, 6.0, 3.4], "Hf13": [9.9, 6.25, 8.95], "Hf14": [1.81, 0.58, 9.73], "Hf15": [5.32, -0.4, 8.41], "Hf16": [8.43, -0.03, 9.3], "Hf17": [5.89, 6.72, 4.88], "Hf18": [1.42, 6.44, 6.51], "Hf19": [10.07, 9.62, 10.82], "Hf20": [10.38, 9.17, 7.0], "N21": [6.14, 7.63, 6.65], "N22": [10.36, 0.13, 10.39], "N23": [6.43, 0.44, 9.86], "N24": [4.68, 5.22, 5.79], "N25": [2.71, 1.22, 2.49], "N26": [1.7, 9.86, 3.48], "N27": [3.56, 3.17, 3.98], "N28": [1.33, 4.07, 2.5], "N29": [8.08, 9.82, 10.1], "N30": [0.23, 5.09, 7.69], "N31": [3.77, 3.9, 9.77], "N32": [4.62, 10.05, 6.0], "N33": [8.84, 2.13, 9.4], "N34": [4.44, 7.88, 3.98], "N35": [3.41, 7.6, 6.94], "N36": [6.13, 10.68, 0.53], "N37": [3.26, 1.52, 11.28], "N38": [-0.24, 3.24, 0.46], "N39": [10.15, 5.33, 4.83], "N40": [0.63, 1.97, 3.83], "O41": [10.26, 7.29, 3.1], "O42": [2.8, 5.41, 7.72], "O43": [8.35, 2.83, 2.98], "O44": [2.47, 7.1, 2.05], "O45": [5.02, 6.34, 1.87], "O46": [7.47, 2.22, 0.49], "O47": [5.77, 5.27, 11.04], "O48": [8.82, 7.84, 8.15], "O49": [6.4, 3.51, 9.19], "O50": [4.63, 1.17, 7.47], "O51": [4.69, 9.06, 8.51], "O52": [9.15, 0.14, 1.98], "O53": [9.87, 9.94, 2.9], "O54": [4.3, 8.8, 1.39], "O55": [5.83, 2.0, 2.27], "O56": [2.04, 4.97, 5.07], "O57": [7.78, 6.66, 4.2], "O58": [4.47, 3.91, 0.88], "O59": [8.12, 3.71, 7.21], "O60": [2.02, 1.0, 7.81], "O61": [5.23, 5.86, 8.55], "O62": [1.74, 7.43, 4.76], "O63": [2.45, 8.1, 10.43], "O64": [8.56, 4.93, 9.47], "O65": [5.99, 1.1, 5.02], "O66": [6.79, 4.5, 1.77], "O67": [2.13, 4.4, -0.09], "O68": [7.2, 9.95, 3.24], "O69": [10.13, 1.73, 6.39], "O70": [0.36, 5.96, 1.21], "O71": [8.37, 9.26, 0.91], "O72": [1.72, 9.71, 6.63], "O73": [3.01, 10.9, 9.09], "O74": [3.08, 0.7, 5.34], "O75": [7.27, -1.31, 8.09], "O76": [9.26, 10.97, 7.5], "O77": [0.87, 5.91, 10.16], "O78": [10.39, 10.8, 5.43], "O79": [0.55, 10.12, 9.12], "O80": [3.05, 3.07, 6.58], "O81": [-0.44, 8.03, 10.62], "O82": [4.67, 10.92, 3.02], "O83": [0.99, 2.65, 9.65], "O84": [9.69, 7.99, 5.55], "O85": [0.76, 7.8, 7.92], "O86": [1.76, -0.21, 0.22], "O87": [0.51, 9.14, 1.12], "O88": [6.41, 8.04, 10.59], "O89": [8.33, -0.1, 5.69], "O90": [3.76, 11.34, 0.65], "Si91": [7.13, 2.93, 1.91], "Si92": [9.35, 6.81, 4.5], "Si93": [3.2, 1.47, 6.83], "Si94": [5.55, 5.13, 0.95], "Si95": [10.17, 1.83, 10.39], "Si96": [4.04, 7.54, 2.38], "Si97": [8.38, 10.25, 2.23], "Si98": [0.35, 9.21, 2.73], "Si99": [4.81, 8.63, 6.88], "Si100": [9.75, 0.18, 6.35], "Si101": [8.0, 3.52, 8.86], "Si102": [7.07, 9.29, 11.37], "Si103": [0.84, 4.42, 0.93], "Si104": [4.27, 6.06, 7.24], "Si105": [4.78, 10.32, 1.49], "Si106": [3.4, 3.22, 11.27], "Si107": [2.08, 2.71, 3.21], "Si108": [3.43, 4.12, 5.36], "Si109": [5.3, 4.61, 9.61], "Si110": [2.92, 0.67, 0.92]}}, "gap_in_hse06_ev": 4.62, "gap_in_r2scan_ev": 3.65, "levels": [{"charges": "+2/+1", "above_valence_edge_in_hse06_ev": 1.63, "below_conduction_edge_in_hse06_ev": 2.99, "above_valence_edge_in_r2scan_ev": 0.8}, {"charges": "+1/0", "above_valence_edge_in_hse06_ev": 0.53, "below_conduction_edge_in_hse06_ev": 4.09, "above_valence_edge_in_r2scan_ev": 0.03}, {"charges": "+2/0", "above_valence_edge_in_hse06_ev": 1.08, "below_conduction_edge_in_hse06_ev": 3.54, "above_valence_edge_in_r2scan_ev": 0.42}], "vertical_levels": [{"from_charge": "+1", "to_charge": "0", "above_valence_edge_in_hse06_ev": 1.68, "below_conduction_edge_in_hse06_ev": 2.94}], "u_by_charge_in_hse06_ev": {"+1": -1.1}, "states_in_hse06": [{"charge": "+2", "unpaired_electrons": 0, "carriers": "bound", "lowest_of_the_charges_tried_at_fermi_levels": "below 1.08 eV", "correction_included_in_hse06_ev": 0.5, "new_bonds_between_anions": ["N22–N29 at 1.49 Å"], "trapped_pairs": [{"what": "two holes, in a new bond", "mainly_on": [{"atom": "N22", "bonds": "N at 1.49, Si at 1.79, Hf at 2.26, Hf at 2.34, Hf at 2.74 Å"}, {"atom": "N29", "bonds": "N at 1.49, Si at 1.78, Hf at 2.05, Hf at 2.17 Å"}]}], "unpaired_electrons_tried_in_either_method": [0], "starts": {"HSE06": 2, "r²SCAN": 12}, "largest_force_ev_per_angstrom": 0.033, "relaxed_positions_of_atoms_that_moved_over_0.15_angstrom": {"Hf2": [5.79, 0.79, 11.59], "Hf4": [1.67, 4.31, 9.16], "Hf6": [9.91, 1.99, 2.39], "Hf11": [6.99, 8.38, 8.42], "Hf16": [8.33, 0.16, 9.07], "Hf19": [10.23, 9.51, 10.94], "N22": [9.95, 0.01, 10.63], "N29": [8.44, 10.53, 10.29], "N36": [6.16, 10.86, 0.54], "O47": [5.64, 5.42, 11.04], "O52": [9.13, 0.23, 2.17], "O67": [2.04, 4.27, -0.11], "O71": [8.5, 9.47, 0.84], "O83": [0.84, 2.41, 9.82], "O88": [6.84, 8.53, 10.39], "Si95": [9.97, 1.8, 10.53], "Si102": [7.25, 9.74, 11.36]}}, {"charge": "+1", "unpaired_electrons": 1, "carriers": "bound", "correction_included_in_hse06_ev": 0.13, "atoms_with_most_spin": [{"atom": "N22", "spin": 0.78, "bonds": "Si at 1.75, Hf at 2.24, Hf at 2.27, Hf at 2.44 Å"}], "other_minima": [{"uncorrected_energy_over_this_in_hse06_ev": 0.06, "unpaired_electrons": 1}, {"uncorrected_energy_over_this_in_hse06_ev": 0.16, "unpaired_electrons": 1}, {"uncorrected_energy_over_this_in_hse06_ev": 0.3, "unpaired_electrons": 1}], "unpaired_electrons_tried_in_either_method": [1], "starts": {"HSE06": 6, "r²SCAN": 7}, "largest_force_ev_per_angstrom": 0.021, "relaxed_positions_of_atoms_that_moved_over_0.15_angstrom": {"O52": [9.25, 0.11, 1.84], "O68": [7.25, 10.12, 3.26], "O89": [8.27, -0.05, 5.86]}}, {"charge": "0", "unpaired_electrons": 0, "lowest_of_the_charges_tried_at_fermi_levels": "above 1.08 eV", "unpaired_electrons_tried_in_either_method": [0], "starts": {"HSE06": 2, "r²SCAN": 3}, "largest_force_ev_per_angstrom": 0.03}]}